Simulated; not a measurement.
{"formula": "IrPd3In4", "space_group": "P4/mmm", "property": "electric field gradients and quadrupole couplings", "method": {"name": "r²SCAN", "program": "our DFT code", "known_error": "These runs use's own PAW data, which differ from the ground state's."}, "notes": ["The gradients are for atoms at rest. Vzz is the tensor's principal value of largest size. A coupling is the size of eQVzz/h, for the isotope's tabulated quadrupole moment Q (Stone, IAEA, INDC(NDS)-0833, 2021). A site's number counts its element's sites in the structure's order.", "Spin–orbit coupling is left out, which can move the gradients at and beside Ir and In. In our tests it moved some heavy elements' by next to nothing, and Bi's in Bi₂Se₃ by over half."], "values": {"sites": {"Ir": {"Vzz_1e21_V_per_m2": 1.54, "asymmetry": 0.0, "Vzz_axis": "along c", "isotope": "191Ir", "quadrupole_coupling_size_MHz": 30.4, "highest_NQR_line_MHz": 15.2}, "Pd1": {"Vzz_1e21_V_per_m2": 3.25, "asymmetry": 0.0, "isotope": "105Pd", "quadrupole_coupling_size_MHz": 51.8, "highest_NQR_line_MHz": 15.5}, "Pd2": {"Vzz_1e21_V_per_m2": 2.37, "asymmetry": 0.0, "isotope": "105Pd", "quadrupole_coupling_size_MHz": 37.8, "highest_NQR_line_MHz": 11.3}, "In1": {"Vzz_1e21_V_per_m2": -2.11, "asymmetry": 0.0, "isotope": "115In", "quadrupole_coupling_size_MHz": 39.5, "highest_NQR_line_MHz": 6.58}, "In2": {"Vzz_1e21_V_per_m2": -0.49, "asymmetry": 0.0, "isotope": "115In", "quadrupole_coupling_size_MHz": 9.11, "highest_NQR_line_MHz": 1.52}}}, "structure": {"cell": {"a": 3.152, "c": 13.882}, "sites": [["Ir", "1a", 0, 0, 0], ["Pd", "1b", 0, 0, 0.5], ["Pd", "2g", 0, 0, 0.2499], ["In", "2h", 0.5, 0.5, 0.1238], ["In", "2h", 0.5, 0.5, 0.3755]], "relaxed_in": "r²SCAN", "starting_structure": "a calculated one from the Alexandria database"}, "ground_state": {"method": "r²SCAN", "program": "our DFT code", "energy_above_hull_meV_per_atom": 34, "magnetic_order": "none"}, "notes_on_the_results": {"notes": ["By Löwdin's projections in our DFT code, Ir's d orbitals hold 8.24 electrons, and dxy + dx²−y² − (dxz + dyz)/2 − dz² is −0.13, with z along the axis of Vzz. These counts move charge from anions to cations, so they compare only between sites with like neighbours, and to about 0.03 electron. A positive imbalance makes Vzz more positive, but uneven p orbitals, which aren't counted, often outweigh it.", "The gradient at Pd1 and Pd2 is what is left of large parts that cancel. In our repeats of gradients over 0.3 × 10²¹ V/m² that passed our other checks, our DFT code's and VASP's sizes differed by over a quarter at 3 of 36 sites of Pd.", "The gradient at Ir is less sure than the known error says.", "At Pd1, Pd2, In1 and In2, a coarser mesh of k-points may change the gradient by up to a quarter, or by 0.04 × 10²¹ V/m² where it is small."]}, "run_times": {"this_property": ["Our DFT code, r²SCAN single point with electric field gradients (8 atoms, 2,704 k-points): 80 s on 4 vCPUs (Intel Xeon).", "Our DFT code, r²SCAN single point with electric field gradients on a coarser k-mesh as a check (8 atoms, 1,350 k-points): 62 s on 4 vCPUs (Intel Xeon).", "Our DFT code, r²SCAN single point (8 atoms, 676 k-points): 17 s on 4 vCPUs (AMD EPYC).", "Together these used 11 vCPU-minutes."]}}